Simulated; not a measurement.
{"formula": "CaAu2Al2", "space_group": "I4/mmm", "property": "relaxed structure and formation energy", "method": {"name": "r²SCAN", "program": "our DFT code", "known_error": "On alloys and other crystals with few anions or none in our tests, it missed measured formation enthalpies by 0.05 eV per atom and volumes by 1.5% on average. Its competing phases and elements may have used any of our builds. Put on one zero, their energies agreed within 0.13 meV per atom in nine of ten, but about one magnetic run in fifty ended in another state."}, "notes": ["A learned potential took the relaxation's first steps, and DFT finished it. No distortion of lower symmetry was looked for, except any that an order of spins or orbitals brings, so the crystal may be unstable against one.", "The values with spin–orbit coupling rest on a further run, with no atom moved. All the others leave it out. In our tests on six compounds, our DFT code and VASP differed by 0.01 eV per atom on average in the coupling's effect on the formation energy.", "The hull is built from a list of measured and predicted phases of these elements, in the same method. Most of those were relaxed by a learned potential and then loosely by DFT, which in a few left the potential's cell as it was.", "In our tests the cohesive energies of 22 transition metals missed by 0.4 eV per atom on average, and a compound carries its elements' errors in proportion.", "The states at the Fermi level are averaged over about 0.1 eV.", "The formation energy is relative to fcc Ca, fcc Au and fcc Al."], "caution": "Some of these results are doubtful; see the notes after them.", "structure": {"cell": {"a": 4.209, "c": 11.431}, "sites": [["Ca", "2a", 0, 0, 0], ["Au", "4e", 0, 0, 0.3787], ["Al", "4d", 0, 0.5, 0.25]], "relaxed_in": "r²SCAN", "before_relaxation": {"source": "a calculated one from the Open Quantum Materials Database", "space_group": "I4/mmm", "cell": {"a": 4.231, "c": 11.531}, "sites": [["Ca", "2a", 0, 0, 0], ["Au", "4e", 0, 0, 0.3789], ["Al", "4d", 0, 0.5, 0.25]]}}, "values": {"formation_energy_eV_per_atom": -0.691, "energy_above_hull_meV_per_atom": 0, "cohesive_energy_eV_per_atom": 3.91, "band_gap_eV": 0.0, "states_at_fermi_level_per_eV_per_atom": 0.46, "unenhanced_sommerfeld_coefficient_mJ_per_K2_per_mol_of_atoms": 1.09, "density_g_per_cm3": 8.0, "volume_Å3_per_atom": 20.25, "magnetic_order": "none", "formation_energy_with_spin_orbit_eV_per_atom": -0.721, "band_gap_with_spin_orbit_eV": 0.0, "states_at_fermi_level_with_spin_orbit_per_eV_per_atom": 0.43, "dimensions_of_bonding": 3, "is_polar": false, "nearest_neighbours_Å": {"Au–Al": 2.57, "Ca–Au": 3.28}, "neighbours": {"Ca": "8 Au at 3.28 Å and 8 Al at 3.55 Å", "Au": "4 Al at 2.57 Å, 1 Au at 2.77 Å and 4 Ca at 3.28 Å", "Al": "4 Au at 2.57 Å, 4 Al at 2.98 Å and 4 Ca at 3.55 Å [distorted cuboctahedron]"}, "lowest_mixture_of_other_formulas": [{"formula": "Ca4Au9Al13", "space_group": "P-6m2", "share_of_atoms": 0.547, "formation_energy_eV_per_atom": -0.639, "structure_is_by_analogy": true}, {"formula": "CaAu2Al", "space_group": "Pnma", "share_of_atoms": 0.337, "formation_energy_eV_per_atom": -0.745, "structure_is_from": "our own calculations"}, {"formula": "Ca3Au4Al4", "space_group": "Immm", "share_of_atoms": 0.116, "formation_energy_eV_per_atom": -0.736, "structure_is_from": "Alexandria"}], "energy_above_that_mixture_meV_per_atom": -5}, "notes_on_the_results": {"notes": ["Another structure of this formula, one built by analogy with a form of SrAu₂Al₂, in space group P4/nmm, lies 2 meV per atom above the crystal, which counts as a tie, and has nearly the same volume.", "No lower state came from starting with parallel spins."]}, "run_times": {"relaxation_and_ground_state": ["The learned potential PET-MAD, first guess at the structure, which DFT may not use (5 atoms): 21 s on 4 vCPUs (AMD EPYC).", "Our DFT code, r²SCAN single point, 5 runs (5 atoms): from 6 s (288 k-points, light settings) to 10 s (864 k-points) on 4 vCPUs (Intel Xeon), summing to 41 s.", "Our DFT code, r²SCAN relaxation (5 atoms, 400 k-points, 6 steps): 16 s on 4 vCPUs (Intel Xeon).", "Our DFT code, r²SCAN single point with band energies (5 atoms, 512 k-points, bands at 187 k-points): 14 s on 4 vCPUs (Intel Xeon).", "Our DFT code, r²SCAN single point with density of states (5 atoms, 243 k-points, 1,944-point k-mesh for the density of states): 9 s on 4 vCPUs (Intel Xeon).", "Our DFT code, r²SCAN+SOC single point with density of states (5 atoms, 243 k-points, 1,944-point k-mesh for the density of states): 12 s on 16 vCPUs (Intel Xeon).", "Together these used 9.9 vCPU-minutes."]}}